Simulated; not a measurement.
{"material": "amorphous SiO₂/largely crystalline HfO₂ with an oxide layer of 75% Nb and 25% Y", "family": "dipole layers between amorphous silica and largely crystalline hafnia", "design": {"dopant": "Y", "codopant": "Nb", "share": 75}, "added_cations_1e14_per_cm2": {"Nb": 5.44, "Y": 1.81}, "method": "Learned potentials made this structure. NEP89 quenched the two films, and PET-MAD relaxed them, and then, with every mass set to 25 u, melted the middle of the stack at 5000 K, held it at 3200 K for 4.5 ps, cooled it to 1400 K in 9 ps and then to 100 K, and relaxed it. r²SCAN at 500 eV (PAW, Γ point, dipole correction) then relaxed it for up to 12 steps, towards 0.12 eV/Å. Atoms tagged 0 stayed where the potentials put them, and those tagged 2 moved as one body. The undoped stacks' and crystalline oxides' values were calculated beforehand in the DFT code, with the same PAW files. A threshold shift is the vacuum step of a blank, which is the same stack with a layer of HfO₂, less this stack's.", "check_against_measurements": "This method missed its check: for six elements, differences between mean shifts were 0.32 V off, where 0.25 was allowed and predicting no change gives 0.44. That supports a large change's direction, and not its size. The other quantities are unchecked. No measured shift was compared for Nb. Measured with Y alone, in other stacks: −0.14 V for 0.1 nm of its oxide, and −0.22 V for 0.7 nm (Zheng et al., IEEE Transactions on Electron Devices, 2022).", "limits": "There is no silicon channel, gate metal or fixed charge, and the layer was put at the interface by hand. The potentials have no explicit long-range electrostatics. PET-MAD's energies favour large dipoles more than r²SCAN's do, so it probably exaggerates differences between layers. The slab's free faces can set its gap. The melt's height is fixed by an assumed volume for each oxide, which the added thickness mostly repeats.", "note": "This is one small glass. Its step scatters from glass to glass by 0.6 to 1.2 V, depending on the layer, so only the mean of many is a prediction. A state's shares are as the DFT code divides it among the atoms, and another division would give other shares.", "zero_of_the_shifts": "The blank only adds HfO₂ to HfO₂, which should shift nothing, yet its vacuum step lies 0.26 ± 0.05 V from that of the stack with no layer, for an unknown cause. So the zero of these shifts is unsure by about that much, and those from the blank were mostly more negative than the measured ones. This layer's mean shift is negative from the blank and positive from the stack with no layer, so the calculation doesn't show which way it moves a threshold.", "threshold_shift_of_all_cells_V": {"mean": -0.268, "standard_error": 0.062, "cells": 126, "mean_from_the_stack_with_no_layer": 0.007}, "r2SCAN": {"vacuum_step_hafnia_less_silica_eV": -1.101, "slab_gap_eV": 3.29, "highest_filled_state_shares": {"O": 0.95, "Si": 0.0, "Hf": 0.04, "Nb": 0.01, "Y": 0.0}, "lowest_empty_state_shares": {"O": 0.32, "Si": 0.0, "Hf": 0.08, "Nb": 0.59, "Y": 0.0}, "threshold_shift_V": -0.492, "largest_force_left_eV_per_angstrom": 0.102, "dopants": {"Nb": {"effective_coordination_number": 4.51, "oxygen_bond_angstrom": 1.904, "share_of_its_oxygens_on_Si": 0.21, "share_of_its_oxygens_on_Hf": 0.61}, "Y": {"effective_coordination_number": 5.39, "oxygen_bond_angstrom": 2.282, "share_of_its_oxygens_on_Si": 0.33, "share_of_its_oxygens_on_Hf": 0.42}}, "Si_O_Si_bridges": 43, "oxygens_on_one_Si": 10, "O_O_bonds": 0}, "structure_from_the_learned_potentials": {"cell_angstrom": [10.5, 10.5, 30.0], "elements": "O O O Si O Si O Si O O O Si Si O Si O Si O O Si O O O Si Si O O O Si Si O Si O Si O Si O Si O Si O O Si O Si O O O O Si O O O O O O O O O O Si O Si O Si O O O O O Si O O O O O Hf O Hf Hf Hf Hf O O O O Hf O O Hf O O Hf O O Hf O O Hf O O O Hf O O O O Hf O Hf Hf O O O Hf O Hf O Hf O Hf O O Hf O O O O O O O O O O Hf Hf O Hf O Hf O O Hf O Nb Nb Y O Nb O O Y O O O O O O O O O O O Nb Nb O O O O Nb", "tags": "00010110010111000001011011011100011010101001101101001010110000110101000111112111221121212222221222112111212122122211121211122221211211212212211211111111111111111111111111", "positions_angstrom": [[5.747, 2.725, 7.785], [1.735, 3.892, 5.816], [0.318, 4.396, 7.963], [6.273, 3.059, 9.256], [6.294, 5.914, 7.645], [5.476, 4.066, 11.796], [2.175, 5.969, 9.09], [0.259, 4.372, 6.336], [9.318, 0.576, 5.555], [2.92, 0.818, 15.744], [5.131, 6.697, 5.549], [8.984, 0.086, 11.288], [0.613, 5.43, 9.244], [8.971, 6.405, 12.027], [8.843, 1.992, 6.215], [10.344, 5.91, 5.932], [7.461, 5.685, 8.747], [9.013, 8.357, 6.195], [1.593, 8.544, 7.919], [6.466, 9.116, 11.189], [6.5, 4.325, 5.594], [5.466, 8.81, 9.997], [5.743, 1.355, 16.549], [5.953, 2.95, 6.196], [1.713, 7.563, 9.203], [6.604, 7.781, 12.192], [3.918, 0.04, 8.782], [0.155, 4.779, 10.671], [10.368, 5.558, 12.112], [4.12, 8.934, 9.14], [9.634, 3.344, 5.725], [9.035, 6.769, 6.397], [1.346, 0.962, 8.587], [4.085, 4.826, 14.121], [5.848, 2.598, 12.416], [6.416, 5.857, 6.016], [9.873, 9.827, 12.382], [2.049, 9.017, 6.436], [6.616, 1.7, 10.074], [10.226, 0.905, 8.618], [7.218, 6.557, 10.057], [4.352, 7.884, 7.888], [3.193, 3.701, 6.544], [0.176, 7.066, 9.5], [7.428, 6.42, 11.645], [0.735, 9.336, 5.579], [2.861, 8.368, 10.044], [6.721, 5.062, 12.123], [9.304, 1.963, 7.784], [6.596, 1.384, 11.69], [8.743, 6.346, 7.969], [9.842, 10.011, 7.891], [4.053, 3.271, 18.957], [4.4, 3.028, 5.631], [7.942, 9.505, 10.646], [3.531, 5.275, 7.025], [5.228, 3.881, 10.199], [4.164, 4.637, 12.482], [7.236, 1.981, 5.88], [2.794, 10.474, 6.544], [9.833, 9.723, 6.291], [7.792, 6.409, 5.441], [8.368, 7.301, 15.962], [8.143, 1.212, 12.122], [3.943, 6.858, 6.652], [9.824, 0.85, 10.165], [7.516, 4.09, 9.064], [0.467, 10.436, 18.85], [2.828, 7.73, 5.838], [3.059, 2.506, 7.667], [2.815, 0.906, 7.896], [5.907, 10.421, 12.011], [9.215, 5.403, 20.735], [2.223, 2.772, 20.833], [2.284, 5.505, 20.395], [0.509, 2.821, 18.94], [0.475, 5.584, 24.128], [1.094, 8.974, 14.48], [2.186, 2.411, 14.84], [9.164, 3.994, 19.122], [2.226, 8.248, 23.024], [7.474, 5.585, 24.128], [5.686, 2.792, 20.899], [8.742, 5.784, 15.45], [7.475, 6.837, 22.545], [3.555, 0.451, 18.475], [9.224, 8.248, 23.027], [5.66, 0.358, 20.285], [7.472, 4.113, 22.741], [5.721, 2.997, 23.03], [0.473, 9.363, 22.741], [9.223, 4.437, 24.556], [7.476, 0.332, 24.134], [7.472, 1.586, 22.553], [8.002, 8.252, 14.72], [0.474, 0.331, 24.135], [5.729, 9.685, 24.556], [2.224, 4.435, 24.558], [2.091, 4.105, 19.002], [9.175, 0.11, 20.652], [7.477, 9.366, 22.737], [5.751, 7.813, 20.96], [7.501, 6.67, 20.505], [6.807, 7.05, 16.523], [5.719, 1.629, 24.507], [9.43, 7.791, 17.114], [2.222, 6.877, 24.496], [0.397, 6.524, 20.51], [5.724, 6.88, 24.498], [3.973, 5.584, 24.126], [5.708, 7.709, 18.022], [3.971, 4.111, 22.738], [9.222, 9.683, 24.559], [9.226, 1.627, 24.507], [9.236, 9.261, 19.065], [9.206, 7.95, 20.828], [2.178, 9.271, 19.216], [2.221, 1.625, 24.509], [0.47, 1.352, 20.392], [5.721, 4.439, 24.552], [3.986, 1.47, 20.377], [7.422, 5.244, 18.974], [2.344, 5.511, 17.516], [2.222, 2.994, 23.033], [0.474, 6.836, 22.543], [3.974, 6.837, 22.543], [2.226, 9.682, 24.554], [7.223, 2.78, 18.9], [9.226, 6.878, 24.5], [0.202, 5.392, 18.71], [9.18, 2.677, 20.757], [0.474, 1.584, 22.551], [2.251, 7.995, 20.901], [4.009, 8.306, 19.055], [9.222, 2.996, 23.032], [4.031, 6.808, 20.47], [3.971, 1.586, 22.551], [5.727, 8.248, 23.024], [5.729, 5.303, 20.919], [3.976, 0.332, 24.134], [3.979, 9.364, 22.74], [8.03, 0.268, 18.411], [7.441, 1.219, 20.3], [0.474, 4.111, 22.741], [5.802, 4.162, 19.444], [1.942, 7.216, 13.96], [7.974, 1.683, 16.677], [4.929, 5.942, 18.69], [4.343, 0.266, 16.795], [1.042, 6.698, 12.36], [1.095, 1.288, 13.626], [5.796, 7.766, 14.549], [0.807, 3.391, 15.729], [7.39, 8.095, 18.991], [0.523, 7.919, 19.064], [5.051, 9.022, 16.478], [5.265, 5.741, 14.643], [3.584, 7.966, 13.811], [8.368, 2.873, 14.732], [2.298, 0.248, 20.641], [2.617, 5.473, 14.337], [10.286, 4.539, 13.351], [9.436, 0.385, 15.5], [10.477, 10.357, 14.109], [1.046, 6.873, 17.27], [9.048, 3.565, 17.116], [3.916, 3.318, 14.69], [0.766, 6.643, 15.462], [2.102, 8.374, 17.235], [9.558, 4.11, 15.193]]}, "structure_after_r2SCAN": {"cell_angstrom": [10.5, 10.5, 30.0], "elements": "O O O Si O Si O Si O O O Si Si O Si O Si O O Si O O O Si Si O O O Si Si O Si O Si O Si O Si O Si O O Si O Si O O O O Si O O O O O O O O O O Si O Si O Si O O O O O Si O O O O O Hf O Hf Hf Hf Hf O O O O Hf O O Hf O O Hf O O Hf O O Hf O O O Hf O O O O Hf O Hf Hf O O O Hf O Hf O Hf O Hf O O Hf O O O O O O O O O O Hf Hf O Hf O Hf O O Hf O Nb Nb Y O Nb O O Y O O O O O O O O O O O Nb Nb O O O O Nb", "tags": "00010110010111000001011011011100011010101001101101001010110000110101000111112111221121212222221222112111212122122211121211122221211211212212211211111111111111111111111111", "positions_angstrom": [[5.747, 2.725, 7.785], [1.735, 3.892, 5.816], [0.318, 4.396, 7.963], [6.247, 3.088, 9.256], [6.294, 5.914, 7.645], [5.424, 4.109, 11.773], [2.181, 5.96, 9.097], [0.259, 4.372, 6.336], [9.318, 0.576, 5.555], [2.91, 0.911, 15.844], [5.131, 6.697, 5.549], [8.947, 0.148, 11.304], [0.618, 5.421, 9.264], [8.952, 6.384, 12.063], [8.843, 1.992, 6.215], [10.344, 5.91, 5.932], [7.461, 5.685, 8.747], [9.013, 8.357, 6.195], [1.593, 8.544, 7.919], [6.45, 9.136, 11.205], [6.5, 4.325, 5.594], [5.451, 8.806, 10.016], [5.732, 1.361, 16.658], [5.953, 2.95, 6.196], [1.713, 7.552, 9.198], [6.611, 7.8, 12.198], [3.918, 0.04, 8.782], [0.165, 4.795, 10.705], [10.372, 5.568, 12.163], [4.115, 8.933, 9.143], [9.634, 3.344, 5.725], [9.035, 6.769, 6.397], [1.346, 0.962, 8.587], [4.047, 4.862, 14.097], [5.758, 2.628, 12.386], [6.416, 5.857, 6.016], [9.808, 9.912, 12.429], [2.049, 9.017, 6.436], [6.542, 1.715, 10.06], [10.226, 0.905, 8.618], [7.237, 6.562, 10.056], [4.352, 7.884, 7.888], [3.193, 3.701, 6.544], [0.175, 7.058, 9.489], [7.418, 6.428, 11.651], [0.735, 9.336, 5.579], [2.85, 8.368, 10.04], [6.688, 5.075, 12.107], [9.304, 1.963, 7.784], [6.529, 1.418, 11.675], [8.743, 6.346, 7.969], [9.842, 10.011, 7.891], [4.077, 3.342, 19.053], [4.4, 3.028, 5.631], [7.912, 9.557, 10.661], [3.531, 5.275, 7.025], [5.199, 3.935, 10.169], [4.124, 4.719, 12.449], [7.236, 1.981, 5.88], [2.794, 10.474, 6.544], [9.833, 9.723, 6.291], [7.792, 6.409, 5.441], [8.377, 7.331, 16.042], [8.085, 1.296, 12.086], [3.943, 6.858, 6.652], [9.815, 0.864, 10.165], [7.516, 4.09, 9.064], [0.489, 10.503, 18.98], [2.828, 7.73, 5.838], [3.059, 2.506, 7.667], [2.815, 0.906, 7.896], [5.873, 10.443, 12.015], [9.243, 5.451, 20.841], [2.249, 2.83, 20.933], [2.305, 5.562, 20.497], [0.538, 2.891, 19.057], [0.498, 5.623, 24.24], [1.073, 9.032, 14.494], [2.154, 2.45, 14.882], [9.188, 4.053, 19.223], [2.249, 8.288, 23.136], [7.496, 5.624, 24.24], [5.717, 2.845, 21.007], [8.79, 5.828, 15.521], [7.498, 6.876, 22.657], [3.596, 0.497, 18.575], [9.247, 8.287, 23.139], [5.682, 0.419, 20.408], [7.495, 4.152, 22.853], [5.744, 3.036, 23.143], [0.496, 9.402, 22.853], [9.245, 4.476, 24.668], [7.498, 0.371, 24.246], [7.495, 1.625, 22.665], [7.991, 8.276, 14.794], [0.497, 0.37, 24.247], [5.751, 9.724, 24.668], [2.247, 4.474, 24.67], [2.115, 4.18, 19.099], [9.19, 0.156, 20.782], [7.5, 9.405, 22.849], [5.774, 7.856, 21.061], [7.524, 6.724, 20.617], [6.82, 7.064, 16.61], [5.742, 1.668, 24.619], [9.442, 7.821, 17.186], [2.245, 6.916, 24.608], [0.415, 6.58, 20.617], [5.747, 6.919, 24.61], [3.996, 5.624, 24.239], [5.73, 7.753, 18.115], [3.993, 4.15, 22.85], [9.245, 9.722, 24.671], [9.248, 1.666, 24.619], [9.255, 9.335, 19.207], [9.229, 7.996, 20.939], [2.205, 9.329, 19.336], [2.244, 1.664, 24.621], [0.5, 1.418, 20.505], [5.744, 4.478, 24.665], [4.011, 1.524, 20.487], [7.444, 5.3, 19.086], [2.376, 5.638, 17.639], [2.245, 3.033, 23.145], [0.496, 6.875, 22.655], [3.997, 6.876, 22.655], [2.249, 9.722, 24.666], [7.239, 2.841, 19.001], [9.249, 6.917, 24.612], [0.22, 5.46, 18.808], [9.198, 2.726, 20.858], [0.496, 1.624, 22.663], [2.276, 8.049, 21.008], [4.031, 8.352, 19.148], [9.245, 3.036, 23.144], [4.051, 6.87, 20.58], [3.994, 1.625, 22.663], [5.75, 8.288, 23.136], [5.757, 5.34, 21.045], [3.999, 0.371, 24.246], [4.001, 9.404, 22.852], [8.067, 0.346, 18.532], [7.462, 1.282, 20.42], [0.497, 4.15, 22.853], [5.826, 4.216, 19.562], [1.928, 7.266, 14.004], [7.968, 1.733, 16.785], [4.961, 6.001, 18.813], [4.323, 0.283, 16.877], [1.019, 6.731, 12.4], [1.008, 1.343, 13.714], [5.788, 7.763, 14.641], [0.837, 3.441, 15.844], [7.412, 8.148, 19.084], [0.541, 7.985, 19.172], [5.046, 9.038, 16.554], [5.254, 5.735, 14.647], [3.586, 7.984, 13.893], [8.402, 2.896, 14.83], [2.33, 0.305, 20.751], [2.588, 5.505, 14.349], [10.304, 4.554, 13.411], [9.399, 0.395, 15.592], [10.413, 10.392, 14.177], [1.061, 6.972, 17.361], [9.072, 3.621, 17.207], [3.881, 3.336, 14.621], [0.814, 6.723, 15.542], [2.096, 8.493, 17.33], [9.585, 4.141, 15.282]]}, "run_times": ["melt and quench of 2 cells with the learned potential PET-MAD, 64 runs (170 atoms): 3,307 to 7,091 s each on 4 vCPUs (AMD EPYC, Intel Xeon).", "r²SCAN relaxation, 127 runs (170 atoms): 112 to 1,051 s each on 16 vCPUs (AMD EPYC, Intel Xeon).", "HSE06 single point, 4 runs (170 atoms): 429 to 949 s each on 16 vCPUs (AMD EPYC, Intel Xeon)."]}